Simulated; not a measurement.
{"formula": "La2GeTe", "space_group": "R-3m", "property": "optical response and colour of a metal", "method": {"name": "r²SCAN+rVV10", "program": "dft", "known_error": "In our tests on 21 metals, its reflectance near 633 nm missed the measured one by 4 percentage points in the median, but by 19 to 28 in copper, TiN and AuAl₂, and in an earlier test by 38 in VN."}, "notes": ["The spectrum is that of independent particles, without local fields or spin–orbit coupling. The free electrons' damping isn't calculated, but taken as 0.1 eV. The transitions between bands are smeared by 0.1 eV, and their lifetimes, which would smooth peaks and dips, are left out.", "A reflectance is a flat surface's at normal incidence, and the colour is that of its mirror reflection in daylight. They and ε are means over polarisations. The film is free-standing and has that mean ε, and the sunlight is AM1.5G. The sphere is far smaller than the wavelength, and a value for a range is a mean over photon energy. The dip is the lowest clear local minimum from 390 to 750 nm, and its place is only rough.", "r²SCAN+rVV10 misplaces the f levels of La, so the transitions from or to them are unreliable."], "caution": "Some of these results are doubtful; see the notes after them.", "structure": {"cell": {"a": 4.484, "c": 22.432}, "sites": [["La", "6c", 0, 0, 0.2586], ["Ge", "3a", 0, 0, 0], ["Te", "3b", 0, 0, 0.5]], "relaxed_in": "r²SCAN+rVV10", "starting_structure": "a calculated one from the Alexandria database"}, "values": {"unscreened_plasma_energy_of_free_electrons_eV": null, "polarisation_of_plasmon_and_onset": "none, as they are those of the mean ε", "lowest_plasmon_eV": null, "interband_onset_eV": null, "reflectance_percent": {"450 nm": 36, "550 nm": 33, "633 nm": 30, "650 nm": 31}, "permittivity_at_633_nm": {"ε1": 6.1, "ε2": 7.0}, "dip_in_reflectance": {"wavelength_nm": 620, "reflectance_percent": 29}, "interband_ε2": {"0.5 eV": 16, "0.75 eV": 13, "1 eV": 12, "1.25 eV": 12, "1.5 eV": 12, "2 eV": 6.7, "3 eV": 9.5, "5 eV": 9.6}, "colour_CIELAB": {"L*": 64, "a*": -2, "b*": -5, "C*": 5}, "sunlight_absorbed_by_an_opaque_piece_percent": 63, "daylight_through_a_10_nm_film_percent": 45, "width_of_hyperbolic_range_eV": 0.0, "absorption_of_a_small_sphere_in_water_um2_per_um3": {"400 to 700 nm": 13, "700 to 1350 nm": 6.2}, "mean_interband_ε2_from_800_to_2500_nm": 13}, "ground_state": {"method": "r²SCAN+rVV10", "program": "dft", "energy_above_hull_meV_per_atom": 0, "magnetic_order": "none"}, "notes_on_the_results": {"notes": ["In this method it is a semimetal, whose few free carriers depend on how the Fermi level is smeared. Their plasma energy comes out about 0.9 eV (0.9 across c and 0.8 along c), which is too rough to count as a value, and the plasmon gets none either.", "Up to 8 eV, the mean ε₂ of the transitions between bands has local peaks of 9.9 at 2.8 eV and 10 at 4.6 eV. It is already over 1 at 0.3 eV, the lowest energy that is looked at, so no onset is given.", "At 633 nm, depending on the polarisation, it reflects 27% across c and 35% along c, a contrast of 8 points.", "Between 0.5 and 5 eV, a small sphere of it in water absorbs with its most prominent peak at 3.36 eV, where its cross-section for each volume is 26 μm² per μm³ and ε is 2.0 + 6.4i for the polarisation that absorbs most. By 5 eV that cross-section has risen further, to 48. The sphere's plasmon needs ε₁ near −3.5 and a small ε₂.", "From 5.27 eV to 5.84 eV, ε₁ is negative for one polarisation and positive for another, and that is the widest of several such stretches. But to count as hyperbolic it has to be larger in size than ε₂ in both, and no such range is 0.05 eV wide. Within that stretch it comes nearest at 5.36 eV, where ε is 1.5 + 6.2i across c and −1.8 + 7.9i along c.", "The remaining notes are on the crystal's structure and ground state.", "The ground state's bands, in r²SCAN+rVV10, touch or overlap only slightly, and that functional can close a real gap."]}, "run_times": {"this_property": ["r²SCAN+rVV10 single point with independent-particle optics (4 atoms, 500 k-points, 60 empty bands, k·p interpolation between the k-points): 19 min on 4 vCPUs (AMD EPYC)."]}}